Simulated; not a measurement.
{"formula": "ZrNi4Zn8", "space_group": "I4/mmm", "property": "relaxed structure and formation energy", "method": {"name": "r²SCAN", "program": "dft", "known_error": "On alloys and other crystals with few anions or none in our tests, it missed measured formation enthalpies by 0.05 eV per atom and volumes by 1.5% on average. Its competing phases and elements may have used any of our builds. Put on one zero, their energies agreed within 0.13 meV per atom in nine of ten, but about one magnetic run in fifty ended in another state."}, "notes": ["A learned potential took the relaxation's first steps, and DFT finished it. No distortion of lower symmetry was looked for, except any that an order of spins or orbitals brings, so the crystal may be unstable against one.", "The hull is built from a list of measured and predicted phases of these elements, in the same method. Most of those were relaxed by a learned potential and then loosely by DFT, which in a few left the potential's cell as it was.", "In our tests the cohesive energies of 22 transition metals missed by 0.4 eV per atom on average, and a compound carries its elements' errors in proportion.", "The states at the Fermi level are averaged over about 0.1 eV.", "A label such as Zn1 counts that element's sites, in the structure's order.", "The formation energy is relative to ω-Zr (lower in r²SCAN than its usual form), ferromagnetic fcc Ni and hcp Zn.", "Our list of phases has no other structure of this formula, so none was compared."], "values": {"formation_energy_eV_per_atom": -0.269, "energy_above_hull_meV_per_atom": 10, "cohesive_energy_eV_per_atom": 3.04, "band_gap_eV": 0.0, "states_at_fermi_level_per_eV_per_atom": 0.53, "unenhanced_sommerfeld_coefficient_mJ_per_K2_per_mol_of_atoms": 1.25, "density_g_per_cm3": 8.16, "volume_Å3_per_atom": 13.29, "magnetic_order": "none", "dimensions_of_bonding": 3, "is_polar": false, "nearest_neighbours_Å": {"Ni–Zn": 2.44, "Zr–Zn": 2.84}, "neighbours": {"Zr": "12 Zn (4 at 2.84 and 8 at 3.07 Å) and 8 Ni at 3.20 Å", "Ni": "8 Zn (4 at 2.44 and 4 at 2.54 Å), 2 Ni at 2.48 Å and 2 Zr at 3.20 Å [icosahedron]", "Zn1": "4 Ni at 2.54 Å, 9 Zn (5 at 2.66 to 2.71 and 4 at 3.11 Å) and 1 Zr at 2.84 Å", "Zn2": "4 Ni at 2.44 Å, 6 Zn (2 at 2.58, 2 at 2.68 and 2 at 2.71 Å) and 2 Zr at 3.07 Å [distorted icosahedron]"}, "lowest_mixture_of_other_formulas": [{"formula": "ZrNi2Zn3", "space_group": "P6/mmm", "share_of_atoms": 0.462, "formation_energy_eV_per_atom": -0.357, "structure_is_from": "Alexandria"}, {"formula": "Ni16Zn53", "space_group": "Cmce", "share_of_atoms": 0.43, "formation_energy_eV_per_atom": -0.201, "structure_is_from": "the Materials Project"}, {"formula": "NiZn", "space_group": "P4/mmm", "share_of_atoms": 0.108, "formation_energy_eV_per_atom": -0.254, "structure_is_from": "the Materials Project"}], "energy_above_that_mixture_meV_per_atom": 10}, "structure": {"cell": {"a": 8.354, "c": 4.95}, "sites": [["Zr", "2a", 0, 0, 0], ["Ni", "8f", 0.25, 0.25, 0.25], ["Zn", "8i", 0.3405, 0, 0], ["Zn", "8j", 0.2818, 0.5, 0]], "relaxed_in": "r²SCAN", "before_relaxation": {"source": "a calculated one from the Alexandria database", "space_group": "I4/mmm", "cell": {"a": 8.466, "c": 5.029}, "sites": [["Zr", "2a", 0, 0, 0], ["Ni", "8f", 0.25, 0.25, 0.25], ["Zn", "8i", 0.3388, 0, 0], ["Zn", "8j", 0.2827, 0.5, 0]]}}, "notes_on_the_results": {"notes": ["The relaxed crystal is itself among the listed phases, one from Alexandria.", "No lower state came from starting with parallel or opposed spins."]}, "run_times": {"relaxation_and_ground_state": ["The learned potential PET-OMat, first guess at the structure, which DFT may not use (13 atoms): 9 s on 4 vCPUs (AMD EPYC).", "r²SCAN single point, 7 runs (13 atoms): from 10 s (180 k-points, light settings) to 19 s (500 k-points) on 4 vCPUs (AMD EPYC), summing to 1.8 min.", "r²SCAN single point, 3 runs (26 atoms, spin-polarised, light settings): from 17 s (90 k-points) to 28 s (128 k-points) on 16 vCPUs (AMD EPYC), summing to 70 s.", "r²SCAN relaxation (13 atoms, 256 k-points, 5 steps): 11 s on 16 vCPUs (AMD EPYC).", "r²SCAN single point with band energies (13 atoms, 256 k-points, bands at 140 k-points): 13 s on 16 vCPUs (AMD EPYC).", "Together these used 33 vCPU-minutes."]}}